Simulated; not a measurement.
{"series": "Ions by the loss of O from RhO(OH)ₙ, in the gas", "what_changes": "the number of OH ligands, n", "about": "These values are gathered from the members' own records, and the series may have further members that aren't given here. A pair of members is compared in the methods that have both. The methods disagree on it if two put it in opposite orders, each by more than any stated margin, and it's otherwise too close to tell if one is within that margin. Signs are counted likewise. A percentage is null where the mean size is within the margin. Agreement between methods doesn't show that they're right.", "quantities": [{"quantity": "the threshold at 0 K of dissociative attachment, with the electron on what is lost, in eV", "methods_and_checks": ["A threshold is the least energy that an electron has to bring for the parts at rest, with no barrier or resonance calculated, and a negative one means that the step gives out energy. Single points in PySCF, in a triple-zeta basis with diffuse functions (quadruple zeta for CCSD(T)), on ωB97X-D3(BJ) structures, with a shared spin–orbit shift and, unless the value is vertical, zero-point energy. A member may never have been made. Each ion has the lowest form that any start reached. Other isomers weren't searched for, and may lie lower. Thresholds of attachment aren't checked against measurements."], "members": [{"member": "e⁻ + RhO → Rh + O⁻", "note": "The doublet of Rh lies too close to its quartet to be sure of its spin. One determinant may give only part of the spin–orbit lowering of the free Rh, so thresholds that produce it may be too high.", "ωB97M-V": 2.58, "PBE0-D3(BJ)": 2.6, "r²SCAN-D4": 2.92, "B2GP-PLYP-D3(BJ)": 2.89, "CCSD(T)": 2.72}, {"member": "e⁻ + RhO(OH) → Rh(OH) + O⁻", "note": "ωB97M-V is 0.55 eV from CCSD(T) for this value, so the main value is unsure.", "ωB97M-V": 2.39, "PBE0-D3(BJ)": 2.72, "r²SCAN-D4": 3.15, "B2GP-PLYP-D3(BJ)": 2.99, "CCSD(T)": 2.94}, {"member": "e⁻ + RhO(OH)2 → Rh(OH)2 + O⁻", "note": "ωB97M-V is 0.66 eV from CCSD(T) for this value, so the main value is unsure. CCSD(T) is unsure, since its triples move it by 0.80 eV for this value.", "ωB97M-V": 2.02, "PBE0-D3(BJ)": 2.4, "r²SCAN-D4": 3.06, "B2GP-PLYP-D3(BJ)": 2.82, "CCSD(T)": 2.67}], "agreement": {"margin": 0.05, "all methods": {"on_each_member's_sign": {"agree": 3, "disagree": 0}, "on_each_pair's_order": {"agree": 1, "disagree": 2}}, "PBE0-D3(BJ) against ωB97M-V": {"on_each_member's_sign": {"agree": 3, "disagree": 0}, "on_each_pair's_order": {"agree": 2, "disagree": 1}, "mean_difference": 0.243, "mean_absolute_difference_as_percent_of_the_mean_size": 10.4, "mean_absolute_difference_in_changes_between_members_as_percent_of_their_mean_size": 64.3}, "r²SCAN-D4 against ωB97M-V": {"on_each_member's_sign": {"agree": 3, "disagree": 0}, "on_each_pair's_order": {"agree": 1, "disagree": 2}, "mean_difference": 0.713, "mean_absolute_difference_as_percent_of_the_mean_size": 30.6, "mean_absolute_difference_in_changes_between_members_as_percent_of_their_mean_size": 125.0}, "B2GP-PLYP-D3(BJ) against ωB97M-V": {"on_each_member's_sign": {"agree": 3, "disagree": 0}, "on_each_pair's_order": {"agree": 2, "disagree": 1}, "mean_difference": 0.57, "mean_absolute_difference_as_percent_of_the_mean_size": 24.5, "mean_absolute_difference_in_changes_between_members_as_percent_of_their_mean_size": 87.5}, "CCSD(T) against ωB97M-V": {"on_each_member's_sign": {"agree": 3, "disagree": 0}, "on_each_pair's_order": {"agree": 1, "disagree": 1, "too_close_to_tell": 1}, "mean_difference": 0.447, "mean_absolute_difference_as_percent_of_the_mean_size": 19.2, "mean_absolute_difference_in_changes_between_members_as_percent_of_their_mean_size": 91.1}}}, {"quantity": "the threshold at 0 K of dissociative ionisation, in eV", "methods_and_checks": ["A threshold is the least energy that an electron has to bring for the parts at rest, with no barrier or resonance calculated, and a negative one means that the step gives out energy. Single points in PySCF, in a triple-zeta basis with diffuse functions (quadruple zeta for CCSD(T)), on ωB97X-D3(BJ) structures, with a shared spin–orbit shift and, unless the value is vertical, zero-point energy. A member may never have been made. Each ion has the lowest form that any start reached. Other isomers weren't searched for, and may lie lower. The check that follows covers only the members that are marked as within it. On 16 measured thresholds of dissociative ionisation (of halomethanes, three hydrides and three carbonyls), ωB97M-V is off by a mean of 0.25 eV (2.1%), which passes the limit of 3% that was set beforehand, as do its trends."], "members": [{"member": "e⁻ + RhO → Rh⁺ + O + 2 e⁻", "note": "ωB97M-V is 0.40 eV from CCSD(T) for this value, so the main value is unsure. CCSD(T) is unsure, since its triples move it by 0.83 eV for this value. Its own record has more doubts.", "ωB97M-V": 11.16, "PBE0-D3(BJ)": 11.49, "r²SCAN-D4": 12.11, "B2GP-PLYP-D3(BJ)": 11.66, "CCSD(T)": 11.55}, {"member": "e⁻ + RhO(OH) → Rh(OH)⁺ + O + 2 e⁻", "note": "ωB97M-V is 0.43 eV from CCSD(T) for this value, so the main value is unsure. CCSD(T) is unsure, since its triples move it by 0.83 eV for this value. Its own record has more doubts.", "ωB97M-V": 12.28, "PBE0-D3(BJ)": 12.36, "r²SCAN-D4": 12.86, "B2GP-PLYP-D3(BJ)": 12.75, "CCSD(T)": 12.71}, {"member": "e⁻ + RhO(OH)2 → Rh(OH)2⁺ + O + 2 e⁻", "note": "ωB97M-V is 0.43 eV from CCSD(T) for this value, so the main value is unsure. The triplet of Rh(OH)2⁺ lies too close to its singlet to be sure of its spin.", "ωB97M-V": 12.65, "PBE0-D3(BJ)": 12.92, "r²SCAN-D4": 13.47, "B2GP-PLYP-D3(BJ)": 13.2, "CCSD(T)": 13.07}], "agreement": {"margin": 0.05, "all methods": {"on_each_member's_sign": {"agree": 3, "disagree": 0}, "on_each_pair's_order": {"agree": 3, "disagree": 0}}, "PBE0-D3(BJ) against ωB97M-V": {"on_each_member's_sign": {"agree": 3, "disagree": 0}, "on_each_pair's_order": {"agree": 3, "disagree": 0}, "mean_difference": 0.227, "mean_absolute_difference_as_percent_of_the_mean_size": 1.9, "mean_absolute_difference_in_changes_between_members_as_percent_of_their_mean_size": 16.8}, "r²SCAN-D4 against ωB97M-V": {"on_each_member's_sign": {"agree": 3, "disagree": 0}, "on_each_pair's_order": {"agree": 3, "disagree": 0}, "mean_difference": 0.783, "mean_absolute_difference_as_percent_of_the_mean_size": 6.5, "mean_absolute_difference_in_changes_between_members_as_percent_of_their_mean_size": 24.8}, "B2GP-PLYP-D3(BJ) against ωB97M-V": {"on_each_member's_sign": {"agree": 3, "disagree": 0}, "on_each_pair's_order": {"agree": 3, "disagree": 0}, "mean_difference": 0.507, "mean_absolute_difference_as_percent_of_the_mean_size": 4.2, "mean_absolute_difference_in_changes_between_members_as_percent_of_their_mean_size": 5.4}, "CCSD(T) against ωB97M-V": {"on_each_member's_sign": {"agree": 3, "disagree": 0}, "on_each_pair's_order": {"agree": 3, "disagree": 0}, "mean_difference": 0.413, "mean_absolute_difference_as_percent_of_the_mean_size": 3.4, "mean_absolute_difference_in_changes_between_members_as_percent_of_their_mean_size": 2.7}}}, {"quantity": "the threshold at 0 K of dissociative attachment, with the electron on what remains, in eV", "methods_and_checks": ["A threshold is the least energy that an electron has to bring for the parts at rest, with no barrier or resonance calculated, and a negative one means that the step gives out energy. Single points in PySCF, in a triple-zeta basis with diffuse functions (quadruple zeta for CCSD(T)), on ωB97X-D3(BJ) structures, with a shared spin–orbit shift and, unless the value is vertical, zero-point energy. A member may never have been made. Each ion has the lowest form that any start reached. Other isomers weren't searched for, and may lie lower. Thresholds of attachment aren't checked against measurements."], "members": [{"member": "e⁻ + RhO → Rh⁻ + O", "note": "One determinant may give only part of the spin–orbit lowering of the free Rh⁻, so thresholds that produce it may be too high.", "ωB97M-V": 3.04, "PBE0-D3(BJ)": 3.05, "r²SCAN-D4": 3.4, "B2GP-PLYP-D3(BJ)": 3.29, "CCSD(T)": 2.98}, {"member": "e⁻ + RhO(OH) → Rh(OH)⁻ + O", "note": "The methods disagree on the spin of Rh(OH)⁻: the quartet is lower in B2GP-PLYP-D3(BJ), by up to 0.02 eV. The relaxed Rh(OH)⁻ is taken as the doublet in every method. CCSD(T) is unsure, since its triples move it by 0.64 eV for this value. Its own record has more doubts.", "ωB97M-V": 2.93, "PBE0-D3(BJ)": 3.09, "r²SCAN-D4": 3.51, "B2GP-PLYP-D3(BJ)": 3.41, "CCSD(T)": 3.22}, {"member": "e⁻ + RhO(OH)2 → Rh(OH)2⁻ + O", "note": "ωB97M-V is 0.40 eV from CCSD(T) for this value, so the main value is unsure. CCSD(T) is unsure, since its triples move it by 0.88 eV for this value.", "ωB97M-V": 1.55, "PBE0-D3(BJ)": 1.94, "r²SCAN-D4": 2.6, "B2GP-PLYP-D3(BJ)": 2.14, "CCSD(T)": 1.94}], "agreement": {"margin": 0.05, "all methods": {"on_each_member's_sign": {"agree": 3, "disagree": 0}, "on_each_pair's_order": {"agree": 2, "disagree": 1}}, "PBE0-D3(BJ) against ωB97M-V": {"on_each_member's_sign": {"agree": 3, "disagree": 0}, "on_each_pair's_order": {"agree": 2, "disagree": 0, "too_close_to_tell": 1}, "mean_difference": 0.187, "mean_absolute_difference_as_percent_of_the_mean_size": 7.4, "mean_absolute_difference_in_changes_between_members_as_percent_of_their_mean_size": 25.5}, "r²SCAN-D4 against ωB97M-V": {"on_each_member's_sign": {"agree": 3, "disagree": 0}, "on_each_pair's_order": {"agree": 2, "disagree": 1}, "mean_difference": 0.663, "mean_absolute_difference_as_percent_of_the_mean_size": 26.5, "mean_absolute_difference_in_changes_between_members_as_percent_of_their_mean_size": 46.3}, "B2GP-PLYP-D3(BJ) against ωB97M-V": {"on_each_member's_sign": {"agree": 3, "disagree": 0}, "on_each_pair's_order": {"agree": 2, "disagree": 1}, "mean_difference": 0.44, "mean_absolute_difference_as_percent_of_the_mean_size": 17.6, "mean_absolute_difference_in_changes_between_members_as_percent_of_their_mean_size": 22.8}, "CCSD(T) against ωB97M-V": {"on_each_member's_sign": {"agree": 3, "disagree": 0}, "on_each_pair's_order": {"agree": 2, "disagree": 1}, "mean_difference": 0.207, "mean_absolute_difference_as_percent_of_the_mean_size": 9.8, "mean_absolute_difference_in_changes_between_members_as_percent_of_their_mean_size": 30.2}}}]}